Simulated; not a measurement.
{"property": "core-level binding energies and their shifts (XPS)", "surface": "α-cristobalite SiO₂(101) with 4.9 single silanols per nm²", "species": "ZrCl4 (zirconium tetrachloride), adsorbed whole. Its Zr is bonded to 2 O of the surface. It accepts 1 hydrogen bond.", "structure_from": "r²SCAN+rVV10 in our DFT code relaxed it, after a search with a learned potential. It's a structure in which the adsorbate stays whole, but not the lowest. In that functional it lies at -1.07 eV from the clean slab and the free adsorbate.", "series": ["Core levels after adsorption of compounds of Zr on α-cristobalite SiO₂(101) with 4.9 single silanols per nm², changing the ligands", "Core levels after adsorption of the compounds MCl4 on α-cristobalite SiO₂(101) with 4.9 single silanols per nm², changing the central atom M", "Core levels after adsorption of ZrCl4 on hydroxylated crystalline oxides, changing the oxide", "Core levels after adsorption of ZrCl4 on hydroxylated SiO₂, changing its form and face", "Core levels after adsorption of ZrCl4 on the metals, nitrides and oxides that meet in selective deposition, changing the surface", "Core levels after adsorption of ZrCl4 on α-cristobalite SiO₂(101), changing how the surface is ended"], "slab": "The slab was cut from the bulk crystal, with two sheets of tetrahedra. Its lowest layers are held at the bulk's places, and their cut bonds are capped with H. Its top was annealed with the learned potential PET-MAD-S 1.6, and r²SCAN+rVV10 then chose among several forms. Here its cell has 64 O, 32 Si, 16 H, Zr and 4 Cl in all, on 1.63 nm², which makes 0.61 of the added species per nm².", "definition": "A binding energy is the energy that takes one electron out of that atom's core shell, with the other electrons relaxed and the nuclei held, as in the main line of an X-ray photoelectron spectrum (XPS). It counts from the clean face's vacuum level, with the substrate's own lines held where they are on the clean face, as spectra are aligned in practice. A measured spectrum counts from the sample's Fermi level, and so lies several eV lower, so it's the distances between the lines here, the substrate's included, that compare with one. A shift is this line less the other, so that a positive one is a higher binding energy. Its initial-state part is the change in the depth of the shell's Kohn–Sham level without a hole, and its final-state part is the rest, which is negative where the hole is better screened. Satellites, multiplets and vibrations are left out.", "method": "Plane-wave PAW DFT in VASP 6.6.1, in r²SCAN, HSE06 and PBEsol, all on that one structure, with a cutoff of 450 eV, real-space projectors, Gaussian smearing of 0.05 eV, the Γ point, and the Coulomb kernel cut off across the vacuum. The PAW files are O, Si_GW, H, Zr_sv and Cl_GW. Each energy is the difference of two self-consistent total energies, with and without the hole (ΔSCF). The hole is spherical and has no spin, and the rest of the core is frozen. The runs have no spin. The electron leaves the slab. Our own classical correction turns the thin slab, with a hole in every cell, into a thick solid with one hole. It treats the hole as a charge in a layered dielectric (after Komsa and Pasquarello, Phys. Rev. Lett. 110, 095505, 2013), whose permittivity is the slab's own answer to a field in r²SCAN. With a hole the bands' fillings are held, with few or no empty bands, so VASP's warnings of too few bands and of their order are expected. The energy is minimised until a step gains under 3 meV, or for at most 16 steps (twice, if those still gain over 30), in PBEsol from the ground state's orbitals, and then in each other functional from the last one's. That aims at the state which grows out of the ground state, though where the hole pulls an empty level down, electrons can drift into it. Charges are Bader's, from critic2, and count the hole's own. They're only a rough guide to a shift, since a hole makes its atom's basin swell, and the border between two atoms of one element moves easily. So a species' gain of Bader electrons overstates what the hole draws from the slab, most of all where its atom is bonded to the surface. A bond here is a distance within about 0.4 Å of the sum of two covalent radii.", "scale": "The calculation gives only differences, so each functional is made to match one measured line of each element, which no shift depends on: Zr 3d5/2 at 178.8 eV from the Fermi level in zirconium (as given by the X-Ray Data Booklet), with HSE06 made to match r²SCAN on ZrCl4 gas instead; Cl 2p3/2 at 207.39 eV in HCl gas (as given by Beach, 1985); O 1s at 539.9 eV in H2O gas (as given by Ozaki et al., 2016); Si 2p3/2 at 107.1 eV in SiH4 gas (our estimate from the 107.3 eV that Ozaki et al., 2016 give for Si 2p, which we take for the doublet's centre). ", "known_errors": "Our lab check was on OH, water and small molecules on oxides, half of them on TiO₂. r²SCAN missed 14 measured shifts between two lines of one element in one sample by 0.30 eV on average, or 11% of their mean size (HSE06 by 0.31 eV and PBEsol by 0.29 eV), and by 1.1 at most, and had the right sign in 14 of the 14 of 0.2 eV or more. It missed 4 distances between lines of unlike elements by 0.34 eV on average, or 0.16% (HSE06 by 0.26 eV and PBEsol by 0.53 eV), and by 0.5 at most. That met our own marks. It had no case like this one, with such a species on this sort of substrate, so these values' errors may be larger. A transition metal's own line in a compound is less sure: r²SCAN missed 6 measured shifts of Ti, Cr, Fe and Co between gases by 0.45 eV on average, or 18% (HSE06 by 0.30 eV). The scale of Zr is set in a metallic crystal, and carries over to other materials less well. On such scales r²SCAN's binding energies of gases were off from measurements by -0.1 to +0.1 eV for Sn, -1.2 to -0.3 eV for Ti, -1.1 to -0.3 eV for Cr, +0.3 to +0.4 eV for Fe and +0.2 to +0.9 eV for Co (at most 0.3%), and no other element was tested. A distance between such a line and another element's has that error too, and shifts between like compounds should be surer. On the molecules by which we chose the PAW files, r²SCAN's shifts differed on average from those of all-electron PySCF, whose whole core relaxes, by 0.05 eV for Zr (2%; 4 molecules; 0.05 eV in the final-state part alone), 0.09 eV for Cl (3%; 7 molecules; 0.03 eV in the final-state part alone), 0.03 eV for O (2%; 8 molecules; 0.05 eV in the final-state part alone) and 0.18 eV for Si (7%; 6 molecules; 0.11 eV in the final-state part alone). In tests on a few insulators and semiconductors, a line moved by 0.03 eV on average and 0.16 at most with the holes twice as far apart, at the same coverage (21 holes, in PBEsol); by 0.03 eV on average and 0.10 at most with a thicker slab (9 holes, in PBEsol); by 0.01 eV on average and 0.08 at most with a finer k-mesh (15 holes, in PBEsol); by 0.03 eV on average and 0.13 at most with a cutoff of 600 eV and exact projectors (9 holes, in r²SCAN). Between our thin slabs of one compound, the distance of the substrate's own lines from each other varies by up to about 0.4 eV (0.7 in SrTiO₃). No shift of a surface species from a free molecule was checked against measurements, and such a one also has the error of the face's vacuum level. The lines are for this coverage, and include the field of the species in the other cells. In three PBEsol tests outside metals, a quarter of the coverage moved a line by 0.14 to 0.37 eV, or 14 to 27% of the species' change to the vacuum level. A line also depends on its structure: bonds 0.02 Å shorter moved one molecule's Hf 4f by 0.22 eV.", "substrate": {"about": "Its own lines are of a hole on one atom near the clean slab's middle, which is only 4 Å under its outermost atoms, moved by their initial-state shifts to the mean of that element's atoms there.", "binding_energy_eV": {"Si 2p3/2": {"r²SCAN": 108.64, "HSE06": 108.69, "PBEsol": 108.4}, "O 1s": {"r²SCAN": 537.97, "HSE06": 537.95, "PBEsol": 537.94}}, "electronic_permittivity_in_the_slab's_middle_in_r²SCAN": 2.2, "change_of_the_vacuum_level_from_the_clean_face's_in_r²SCAN_eV": 0.7}, "lines": [{"line": "Zr 3d5/2", "atom": "Zr1", "which_is": "Zr in ZrCl4, bonded to 4 Cl, and to 2 O of the surface", "atoms_like_it_with_itself": 1, "bond_lengths_ang": {"Cl": [2.33, 2.39, 2.39, 2.45], "surface O": [2.33, 2.52]}, "height_over_the_clean_face's_outermost_heavy_atom_ang": 1.6, "binding_energy_eV": {"r²SCAN": 188.15, "HSE06": 188.18, "PBEsol": 187.7}, "shifts": [{"from": "free ZrCl4's Zr bonded to 4 Cl", "eV": {"r²SCAN": -1.2, "HSE06": -1.17, "PBEsol": -1.26}, "initial-state_part_in_r²SCAN_eV": -0.48, "final-state_part_in_r²SCAN_eV": -0.72}], "in_r²SCAN": {"bader_charge_without_and_with_the_hole_e": [2.44, 2.38], "species'_gain_of_bader_electrons_with_the_hole": 0.16, "correction_for_the_hole's_images_already_included_eV": 2.26}}, {"line": "Cl 2p3/2", "atom": "Cl2", "which_is": "Cl in ZrCl4, bonded to Zr", "atoms_like_it_with_itself": 4, "bond_lengths_ang": {"Zr": [2.45]}, "hydrogen_bonds": ["accepted from O, 2.18 Å from the H"], "height_over_the_clean_face's_outermost_heavy_atom_ang": 1.2, "binding_energy_eV": {"r²SCAN": 204.05, "HSE06": 204.06, "PBEsol": 204.07}, "shifts": [{"from": "free ZrCl4's Cl bonded to Zr", "eV": {"r²SCAN": -1.95, "HSE06": -1.96, "PBEsol": -1.94}, "initial-state_part_in_r²SCAN_eV": -1.21, "final-state_part_in_r²SCAN_eV": -0.74}], "in_r²SCAN": {"bader_charge_without_and_with_the_hole_e": [-0.66, 0.05], "species'_gain_of_bader_electrons_with_the_hole": 0.11, "range_of_the_like_atoms'_initial-state_shifts_from_this_one_eV": [-0.15, 0.24], "correction_for_the_hole's_images_already_included_eV": 2.19}}, {"line": "O 1s", "atom": "O3", "which_is": "surface O bonded to H and Si, and to Zr of the species", "atoms_like_it_with_itself": 1, "bond_lengths_ang": {"H": [0.97], "Si": [1.66], "species Zr": [2.52]}, "height_over_the_clean_face's_outermost_heavy_atom_ang": -0.3, "binding_energy_eV": {"r²SCAN": 538.91, "HSE06": 538.91, "PBEsol": 538.78}, "shifts": [{"from": "the substrate's own line", "eV": {"r²SCAN": 0.94, "HSE06": 0.95, "PBEsol": 0.84}, "initial-state_part_in_r²SCAN_eV": 0.89, "final-state_part_in_r²SCAN_eV": 0.05}], "in_r²SCAN": {"bader_charge_without_and_with_the_hole_e": [-1.47, -0.95], "correction_for_the_hole's_images_already_included_eV": 2.09}}, {"line": "O 1s", "atom": "O4", "which_is": "surface O bonded to H and Si, and to Zr of the species", "atoms_like_it_with_itself": 1, "bond_lengths_ang": {"H": [0.98], "Si": [1.68], "species Zr": [2.33]}, "hydrogen_bonds": ["donated to O, 2.07 Å from the H"], "height_over_the_clean_face's_outermost_heavy_atom_ang": -0.1, "binding_energy_eV": {"r²SCAN": 539.2, "HSE06": 539.22, "PBEsol": 539.07}, "shifts": [{"from": "the substrate's own line", "eV": {"r²SCAN": 1.23, "HSE06": 1.27, "PBEsol": 1.13}, "initial-state_part_in_r²SCAN_eV": 1.25, "final-state_part_in_r²SCAN_eV": -0.02}], "in_r²SCAN": {"bader_charge_without_and_with_the_hole_e": [-1.49, -0.94], "correction_for_the_hole's_images_already_included_eV": 2.09}}], "agreement_of_the_functionals": {"shifts_whose_sign_they_agree_on": 4, "shifts_whose_sign_they_disagree_on": 0, "their_mean_span": "0.09 eV, or 7% of the shifts' mean size"}, "clean_face's_top_atoms'_binding_energies_in_r²SCAN_eV": ["O bonded to H and Si, 0.3 Å deep: 538.52", "O bonded to 2 Si, 1.3 Å deep: 538.13", "O bonded to 2 Si, 1.9 Å deep: 538.04", "O bonded to 2 Si, 2.9 Å deep: 537.98"], "structure": {"about": "In Å, with z along the outward normal. The atoms with lines are numbered, and the rest of the species and the slab's nearest atoms follow.", "cell_ang": [[12.857, 0.0, 0.0], [-2.052, 12.692, 0.0], [0.0, 0.0, 22.0]], "atoms": ["Zr1 0.00 0.00 0.00", "Cl2 0.55 2.35 -0.44", "O3 -1.59 -0.09 -1.96", "O4 1.59 -0.19 -1.69", "Cl -2.14 0.51 0.93", "Cl -0.23 -2.36 -0.28", "Cl 1.37 -0.14 1.87", "H -2.37 0.11 -1.42", "H 1.81 -1.14 -1.78", "Si -1.86 -0.81 -3.43", "Si 1.95 0.71 -3.07", "H -1.45 3.03 -0.99", "O 2.16 -0.41 -4.21", "O -1.37 0.26 -4.54", "O 0.65 1.58 -3.42", "O -0.99 -2.15 -3.55", "O -3.40 -1.23 -3.62", "O 3.23 1.67 -2.93", "O 2.23 -3.15 -2.06", "O -2.17 3.39 -1.54", "Si -0.55 1.66 -4.50", "H 3.11 -3.26 -1.66", "O 4.37 -1.54 -3.41", "Si 3.23 -1.57 -4.55"]}, "run_times": ["the ground state of a slab in VASP, in PBEsol and then r²SCAN and then HSE06, with its answer to a field (117 atoms): 1,770 s on 16 vCPUs (AMD EPYC).", "a core hole of a slab in VASP, in PBEsol and then r²SCAN and then HSE06, 4 runs (117 atoms): 610 to 850 s each on 16 vCPUs (AMD EPYC, Intel Xeon)."]}